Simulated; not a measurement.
{"formula": "Sr2PdSi2", "space_group": "C2/m", "property": "Bader charges", "method": {"name": "r²SCAN, with Bader's analysis of the density", "program": "our DFT code", "known_error": "In our tests on over 100 crystals, our DFT code's and VASP's mean charges of an element differed by 0.01 e in the median, and by about 0.3 e at most, in perchlorates, where our DFT code's match a calculation with all the electrons."}, "notes": ["Sites are numbered by element in the order of the structure's list, and are given only where an element's atoms differ by 0.05 e or more.", "A Bader charge is not an oxidation state: in a salt it's usually smaller, and in an alloy it also counts how the atoms share the space.", "Our own script averages the atoms' charges, and gives any maximum of the density on a bond between two like atoms of a non-metal or metalloid to those atoms.", "Electrons between the atoms, as in an electride, count as an atom's unless the density has a maximum there."], "values": {"mean_charges_e": {"Sr": 1.36, "Pd": -1.05, "Si": -0.83}, "charges_of_unlike_sites_e": {"Sr1": 1.3, "Sr2": 1.41, "Si1": -0.53, "Si2": -1.13}, "mean_basin_volumes_Å3": {"Sr": 20.2, "Pd": 27.3, "Si": 28.9}}, "structure": {"cell": {"a": 11.488, "b": 4.397, "c": 10.986, "beta": 115.34}, "sites": [["Sr", "4i", 0.1055, 0, 0.3981], ["Sr", "4i", 0.2845, 0, 0.8484], ["Pd", "4i", 0.4428, 0, 0.1816], ["Si", "4i", 0.0378, 0, 0.9177], ["Si", "4i", 0.4059, 0, 0.3927]], "relaxed_in": "r²SCAN", "starting_structure": "a calculated one from the Alexandria database"}, "ground_state": {"method": "r²SCAN", "program": "our DFT code", "energy_above_hull_meV_per_atom": 66, "magnetic_order": "none"}, "run_times": {"this_property": ["Our DFT code, r²SCAN single point with Bader charges (10 atoms, 400 k-points): 15 s on 16 vCPUs (AMD EPYC)."]}}